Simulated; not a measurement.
{"formula": "HfRh4Zn2Ge", "space_group": "P4/mmm", "property": "orbital make-up of the electronic states", "method": {"name": "r²SCAN, with Löwdin's projections of the states", "program": "our DFT code", "known_error": "In our tests on 61 crystals, our DFT code and VASP agreed within 0.05 eV on a centre and 1 point on a share nine times in ten, but another choice of orbitals often changes a share by 10 to 60% of itself, and typically moves a centre by 0.1 eV, or by 0.3 for an early metal's d and 0.7 for a metal's p."}, "notes": ["Our DFT code projects the states on free atoms' orbitals, made orthogonal by Löwdin's method, and our own script averages over energy, so counts and shares are approximate.", "A shell's centre is the mean energy of the middle 80% of its filled states, over all its element's atoms, and its marks are the means around their 10% and 90% points. Its count includes its share of the bonds, so a formally empty shell has one too.", "In our tests against measurement (in arXiv:1505.05245 and arXiv:2007.11150), r²SCAN put the d states of Zn and Cd 1.6 to 3.2 eV too high.", "Energies are from the Fermi level, and states are counted down to −12 eV, or −17 for Hf 5d, Zn 3d, Ge 4s and Ge 4p. A shell may have gaps between its marks, so its centre is a mean and needn't be a level. Weight in a distant band can pull a mark far out, and the centre too.", "Densities of states are of both spins, and are converged to about 5%, except beside narrow peaks and in dips. Those at the Fermi level are averaged over about 0.1 eV, so beside a steep edge they take in its tail.", "The rest of the states lies in shells that aren't named, such as most elements' outer s, or in no orbital, as between the atoms. Most metals' empty p shells aren't projected on, so their neighbours' counts and shares take in part of that weight.", "These states are calculated without spin–orbit coupling, which would split Hf 5d."], "structure": {"cell": {"a": 4.211, "c": 6.417}, "sites": [["Hf", "1a", 0, 0, 0], ["Rh", "4i", 0, 0.5, 0.2664], ["Zn", "1b", 0, 0, 0.5], ["Zn", "1c", 0.5, 0.5, 0], ["Ge", "1d", 0.5, 0.5, 0.5]], "relaxed_in": "r²SCAN", "starting_structure": "a calculated one from the Open Quantum Materials Database"}, "values": {"filled_shells": {"Hf 5d": {"electrons_per_atom": 3.0, "centre_eV": -3.5, "lower_mark_eV": -6.3, "upper_mark_eV": -1.3}, "Rh 4d": {"electrons_per_atom": 8.5, "centre_eV": -3.03, "lower_mark_eV": -5.4, "upper_mark_eV": -1.4}, "Zn 3d": {"electrons_per_atom": 10.0, "centre_eV": -7.62, "lower_mark_eV": -7.8, "upper_mark_eV": -6.8}, "Ge 4s": {"electrons_per_atom": 1.4, "centre_eV": -10.2, "lower_mark_eV": -11.2, "upper_mark_eV": -5.4}, "Ge 4p": {"electrons_per_atom": 3.0, "centre_eV": -4.76, "lower_mark_eV": -7.6, "upper_mark_eV": -1.6}}, "states_at_the_fermi_level_per_eV_per_atom": 0.2, "mean_states_per_eV_per_atom_in_ranges_from_the_fermi_level": {"−1.5 to 0 eV": 0.39, "−0.3 to 0 eV": 0.21, "0 to 0.3 eV": 0.23, "0 to 1.5 eV": 0.45}, "shares_at_the_fermi_level_percent": {"Rh 4d": 52, "Ge 4p": 9, "Hf 5d": 9, "Ge 4s": 4, "Zn 3d": 1, "the rest": 24}, "states_at_the_fermi_level_per_eV_per_atom_of_its_element": {"Hf 5d": 0.15, "Rh 4d": 0.21, "Zn 3d": 0.004, "Ge 4s": 0.065, "Ge 4p": 0.15}}, "ground_state": {"method": "r²SCAN", "program": "our DFT code", "energy_above_hull_meV_per_atom": 0, "magnetic_order": "none"}, "notes_on_the_results": {"notes": ["Within 1.5 eV of the Fermi level the density of states, per eV and atom and averaged over about 0.1 eV, is highest (1.10) at the lower end of that range. Within 1.5 eV of the Fermi level it is lowest (0.19) at −0.35 eV."]}, "run_times": {"this_property": ["Our DFT code, r²SCAN single point with density of states (8 atoms, 486 k-points, 2,560-point k-mesh for the density of states): 16 s on 16 vCPUs (AMD EPYC)."]}}